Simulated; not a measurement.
{"molecule": "RuF(OH)", "what": "How fluoro(hydroxo)ruthenium ionises, takes up an electron and breaks into ions, in the gas", "formula": "HFORu", "ligands": {"OH": "hydroxo"}, "about": "Each species is calculated as one molecule in vacuum, in its lowest form found. Molecules are chosen to fill series, and some have never been made.", "series": ["The ions of MF(OH), in the gas", "The ions of Ru(OH)X, in the gas", "The ions of RuFX, in the gas", "The ions of RuFₙ(OH), in the gas", "The ions of RuF₂₋ₙ(OH)ₙ, in the gas", "Ions by the loss of F from MF(OH), in the gas", "Ions by the loss of X from Ru(OH)X, in the gas", "Ions by the loss of F from RuFX, in the gas", "Ions by the loss of F from RuFₙ(OH), in the gas", "Ions by the loss of OH from MF(OH), in the gas", "Ions by the loss of OH from Ru(OH)X, in the gas", "Ions by the loss of X from RuFX, in the gas", "Ions by the loss of OH from RuFₙ(OH), in the gas"], "method": {"program": "PySCF 2.15.1, with density fitting. Our own code converges most of its orbitals, by direct minimisation, moves the atoms, and does some of its sums in a faster order.", "structures": "Relaxed in ωB97X-D3(BJ) and def2-TZVP (def2-SVP on C and H past 12 atoms), with core potentials beyond Kr, and with diffuse s and p functions for an anion. Differences of its forces gave the harmonic vibrations. Hirshfeld's charges and spins rest on spherical, spin-restricted Hartree–Fock atoms in their ground configurations, with fractional fillings.", "search": "A neutral's shapes, conformers and spins were searched with the learned potential OrbMol-v2, and then with DFT. Each ion was relaxed in its likely spins, first in def2-SVP, from the neutral's structure, from forms that the potential proposed and, with up to 8 atoms, from stretched and bent ones. It's the lowest form that any start reached, even if its bonds changed. Other isomers weren't searched for, and may lie lower.", "energies": "Differences of single points on those structures, with all electrons and scalar relativity (X2C), in x2c-TZVPPall with diffuse s, p and d functions (on H, x2c-TZVPall with a diffuse s). Each electronic state is the lowest found in ωB97X-D3(BJ), and the other methods start from it. Open shells are unrestricted, and so is a singlet where that was found to lower it. The main method is ωB97M-V, whose VV10 term is added after convergence, and B2GP-PLYP is a double hybrid. Each species has the spin that is lowest in ωB97M-V, unless all three other functionals put another lower. PBE0, and r²SCAN more so, tend to spread a hole or an extra electron too widely, which makes such ions too stable. An anion counts only if it holds its electron, in ωB97M-V and at its own structure, since the energy of one that doesn't depends on the basis.", "CCSD(T)": "On BHandHLYP's determinant of the same state, in x2c-QZVPPall with diffuse s to f functions (on H, x2c-TZVPPall with diffuse s and p). The empty orbitals are cut to the natural ones with fillings over about 10⁻⁴, and MP2 adds the rest. The valence is correlated, with the outer core of groups 1 to 12 and the filled d shell of groups 13 and 14. It isn't extrapolated to a complete basis.", "shared_terms": "Every method's value includes the same spin–orbit shift, from two-component X2C with Boettger's screening, in a split-valence basis, with 30% exact and 70% non-collinear Slater exchange, whose spin part is scaled where a transition metal's spin would otherwise change. In tests that scaling itself lowered a state by up to 0.14 eV (2% of an ionisation energy), and which states had it isn't recorded. The shift can also miss much of a degenerate level's lowering, which matters most in small radicals of heavy metals. Adiabatic values and thresholds are for 0 K, with the same unscaled zero-point energies. Vertical ones have none. An affinity is positive where the anion lies below the neutral.", "neutrals_whose_search_was_refined_in_PBE0-D3(BJ)_in_dft": ["RuF", "OH"]}, "checks_against_measurements": ["On 24 measured vertical ionisation energies of transition metals' compounds (d⁰ and d¹⁰ halides and oxides, metallocenes and two carbonyls), ωB97M-V is off by a mean of 0.22 eV (2.3%), which passes the limit of 5% that was set beforehand, as do its trends. It had no case like this one, so this counts as unchecked.", "On 23 measured adiabatic ionisation energies of transition metals' compounds (small oxides, carbonyls, Cp compounds and three monofluorides), ωB97M-V is off by a mean of 0.22 eV (2.9%), which passes the limit of 5% that was set beforehand, as do its trends. It had no case like this one, so this counts as unchecked.", "On 36 measured adiabatic electron affinities of transition metals' compounds (mostly oxides and carbonyls, with only two halides), ωB97M-V is off by a mean of 0.20 eV (9.8%), which passes the limit of 12% that was set beforehand, as do its trends. It had no case like this one, so this counts as unchecked.", "On 14 measured vertical detachment energies (two thirds of them of metal halides' closed-shell anions), ωB97M-V is off by a mean of 0.13 eV (2.7%), but that is too few to judge. It gave no value for 1 more. Its mean signed error is -2.0%, and its largest is 0.22 eV. Its differences between related molecules are 17% off, and 5 of the 5 that are clearly not zero have the right sign. The other methods' mean errors are PBE0-D3(BJ) 11.1% on 14, r²SCAN-D4 15.0% on 14, B2GP-PLYP-D3(BJ) 5.4% on 14, CCSD(T) 1.2% on 14.", "On 16 measured thresholds of dissociative ionisation (of halomethanes, three hydrides and three carbonyls), ωB97M-V is off by a mean of 0.25 eV (2.1%), which passes the limit of 3% that was set beforehand, as do its trends. It had no case like this one, so this counts as unchecked.", "Vertical affinities and the other thresholds have no check of their own."], "check_of_the_search": "120 of these molecules, of up to 25 atoms, were drawn at random and calculated again from other starts, with twice the search. Of 63 main-group ones, 59 kept their ionisation energies and adiabatic affinity within 0.05 eV (about 0.5% of an ionisation energy), and in 1 a value changed by over 0.2 eV or only one search found the ion. Of 57 with a transition metal, 54 kept their ionisation energies and adiabatic affinity within 0.05 eV (about 0.5% of an ionisation energy), and in none a value changed by over 0.2 eV or only one search found the ion.", "check_in_a_second_code": "Psi4 1.11 repeated ωB97M-V's single points for 56 small molecules drawn at random, from its own first guess and with no search for the electronic state. Of 99 adiabatic ionisation energies and affinities, 88 agree within 0.02 eV (about 0.2% of an ionisation energy, or 1% of an affinity), and 9 differ by over 0.1 eV. In 8 of those Psi4's total energies are the higher, as they would be if it stopped in a higher state. The median difference is 0.3 meV. ", "doubts": ["Some of these results are doubtful; see the notes after them."], "ionisation": {"vertical_ionisation_energy": {"eV": {"ωB97M-V": 9.77, "PBE0-D3(BJ)": 9.77, "r²SCAN-D4": 9.6, "B2GP-PLYP-D3(BJ)": 9.82, "CCSD(T)": 9.92}, "agreement": "They agree on its sign, and span 0.32 eV (3% of ωB97M-V's).", "of_which_eV": {"spin–orbit": -0.1}}, "adiabatic_ionisation_energy": {"eV": {"ωB97M-V": 9.46, "PBE0-D3(BJ)": 9.42, "r²SCAN-D4": 9.24, "B2GP-PLYP-D3(BJ)": 9.48, "CCSD(T)": 9.56}, "agreement": "They agree on its sign, and span 0.32 eV (3% of ωB97M-V's).", "of_which_eV": {"zero-point": 0.02, "spin–orbit": -0.11}}, "the_ion's_relaxation_from_the_neutral's_structure_in_ωB97M-V_eV": -0.32, "the_orbital_that_is_emptied_in_ωB97M-V": {"percent_on": {"Ru 4d": 47, "Ru 5s": 30, "O 2p": 11, "F 2p": 6, "beyond the free atoms' filled and partly filled shells": 5}, "rms_radius_Å": 1.4, "without_that_electron_it_is_a": "quartet"}}, "attachment": {"vertical_electron_affinity": {"eV": {"ωB97M-V": 1.64, "PBE0-D3(BJ)": 1.48, "r²SCAN-D4": 1.54, "B2GP-PLYP-D3(BJ)": 1.65, "CCSD(T)": 1.69}, "agreement": "They agree on its sign, and span 0.21 eV (13% of ωB97M-V's).", "of_which_eV": {"spin–orbit": 0.01}}, "adiabatic_electron_affinity": {"eV": {"ωB97M-V": 1.78, "PBE0-D3(BJ)": 1.59, "r²SCAN-D4": 1.66, "B2GP-PLYP-D3(BJ)": 1.77, "CCSD(T)": 1.81}, "agreement": "They agree on its sign, and span 0.22 eV (12% of ωB97M-V's).", "of_which_eV": {"zero-point": 0.01, "spin–orbit": 0.01}}, "anion's_vertical_detachment_energy": {"eV": {"ωB97M-V": 1.89, "PBE0-D3(BJ)": 1.72, "r²SCAN-D4": 1.77, "B2GP-PLYP-D3(BJ)": 1.89, "CCSD(T)": 1.91}, "agreement": "They agree on its sign, and span 0.19 eV (10% of ωB97M-V's).", "of_which_eV": {"spin–orbit": 0.01}}, "the_ion's_relaxation_from_the_neutral's_structure_in_ωB97M-V_eV": -0.13, "the_extra_electron's_orbital_in_the_relaxed_anion_in_ωB97M-V": {"percent_on": {"Ru 5s": 53, "Ru 4d": 41}, "rms_radius_Å": 1.8, "without_that_electron_it_is_a": "quintet"}}, "breaking": {"a_threshold_is": "The least energy that an electron has to bring, for two parts at rest in their lowest forms. An ion can appear later than that, since no barrier or rate of breaking is calculated, and attachment happens only at the molecule's resonances, which aren't calculated either. A negative threshold means that the step gives out energy. To break a bond into neutrals or an ion pair, an electron usually has to excite the molecule first, which can take several eV more than the energy given. Only the breaks that are listed were calculated, and another, such as one within a ligand or the loss of H2 or HX, may need less.", "breaks": [{"parts": [{"species": "Ru(OH)", "name": "hydroxoruthenium", "spins": {"Ru(OH)": "quartet", "Ru(OH)⁺": "quintet", "Ru(OH)⁻": "quintet"}, "in_ωB97M-V_eV": {"adiabatic ionisation energy": 7.68, "adiabatic electron affinity": 0.84}}, {"species": "F", "name": "fluorine atom", "spins": {"F": "doublet", "F⁺": "triplet", "F⁻": "singlet"}, "in_ωB97M-V_eV": {"adiabatic ionisation energy": 17.43, "adiabatic electron affinity": 3.34}}], "thresholds": [{"bond dissociation energy at 0 K": "RuF(OH) → Ru(OH) + F", "eV": {"ωB97M-V": 5.03, "PBE0-D3(BJ)": 5.08, "r²SCAN-D4": 5.3, "B2GP-PLYP-D3(BJ)": 5.12, "CCSD(T)": 5.27}, "agreement": "They agree on its sign, and span 0.27 eV (5% of ωB97M-V's).", "of_which_eV": {"zero-point": -0.05, "spin–orbit": -0.12}}, {"dissociative ionisation": "e⁻ + RuF(OH) → Ru(OH)⁺ + F + 2 e⁻", "eV": {"ωB97M-V": 12.72, "PBE0-D3(BJ)": 12.7, "r²SCAN-D4": 12.93, "B2GP-PLYP-D3(BJ)": 12.74, "CCSD(T)": 12.86}, "agreement": "They agree on its sign, and span 0.23 eV (2% of ωB97M-V's).", "of_which_eV": {"zero-point": -0.07, "spin–orbit": -0.01}, "dissociation_energy_of_RuF(OH)⁺_into_these_in_ωB97M-V_eV": 3.26}, {"dissociative ionisation": "e⁻ + RuF(OH) → Ru(OH) + F⁺ + 2 e⁻", "eV": {"ωB97M-V": 22.46, "PBE0-D3(BJ)": 22.51, "r²SCAN-D4": 22.83, "B2GP-PLYP-D3(BJ)": 22.49, "CCSD(T)": 22.59}, "agreement": "They agree on its sign, and span 0.37 eV (2% of ωB97M-V's).", "of_which_eV": {"zero-point": -0.05, "spin–orbit": -0.12}, "dissociation_energy_of_RuF(OH)⁺_into_these_in_ωB97M-V_eV": 13.01}, {"dissociative attachment": "e⁻ + RuF(OH) → Ru(OH)⁻ + F", "eV": {"ωB97M-V": 4.2, "PBE0-D3(BJ)": 4.18, "r²SCAN-D4": 4.26, "B2GP-PLYP-D3(BJ)": 4.14, "CCSD(T)": 4.03}, "agreement": "They agree on its sign, and span 0.23 eV (5% of ωB97M-V's).", "of_which_eV": {"zero-point": -0.07, "spin–orbit": -0.01}, "dissociation_energy_of_RuF(OH)⁻_into_these_in_ωB97M-V_eV": 5.98}, {"dissociative attachment": "e⁻ + RuF(OH) → Ru(OH) + F⁻", "eV": {"ωB97M-V": 1.7, "PBE0-D3(BJ)": 1.86, "r²SCAN-D4": 2.02, "B2GP-PLYP-D3(BJ)": 1.77, "CCSD(T)": 1.92}, "agreement": "They agree on its sign, and span 0.32 eV (19% of ωB97M-V's).", "of_which_eV": {"zero-point": -0.05, "spin–orbit": -0.12}, "dissociation_energy_of_RuF(OH)⁻_into_these_in_ωB97M-V_eV": 3.48}, {"ion pair": "e⁻ + RuF(OH) → Ru(OH)⁺ + F⁻ + e⁻", "eV": {"ωB97M-V": 9.38, "PBE0-D3(BJ)": 9.48, "r²SCAN-D4": 9.64, "B2GP-PLYP-D3(BJ)": 9.39, "CCSD(T)": 9.52}, "agreement": "They agree on its sign, and span 0.26 eV (3% of ωB97M-V's).", "of_which_eV": {"zero-point": -0.07, "spin–orbit": 0.0}}]}, {"parts": [{"species": "RuF", "name": "ruthenium monofluoride", "spins": {"RuF": "quartet", "RuF⁺": "quintet", "RuF⁻": "quintet"}, "in_ωB97M-V_eV": {"adiabatic ionisation energy": 8.32, "adiabatic electron affinity": 1.13}}, {"species": "OH", "name": "hydroxyl radical", "spins": {"OH": "doublet", "OH⁺": "triplet", "OH⁻": "singlet"}, "in_ωB97M-V_eV": {"adiabatic ionisation energy": 12.98, "adiabatic electron affinity": 1.7}}], "thresholds": [{"bond dissociation energy at 0 K": "RuF(OH) → RuF + OH", "eV": {"ωB97M-V": 3.93, "PBE0-D3(BJ)": 4.07, "r²SCAN-D4": 4.27, "B2GP-PLYP-D3(BJ)": 4.12, "CCSD(T)": 4.26}, "agreement": "They agree on its sign, and span 0.34 eV (9% of ωB97M-V's).", "of_which_eV": {"zero-point": -0.11, "spin–orbit": -0.16}}, {"dissociative ionisation": "e⁻ + RuF(OH) → RuF⁺ + OH + 2 e⁻", "eV": {"ωB97M-V": 12.25, "PBE0-D3(BJ)": 12.28, "r²SCAN-D4": 12.43, "B2GP-PLYP-D3(BJ)": 12.32, "CCSD(T)": 12.4}, "agreement": "They agree on its sign, and span 0.18 eV (1% of ωB97M-V's).", "of_which_eV": {"zero-point": -0.1, "spin–orbit": 0.0}, "dissociation_energy_of_RuF(OH)⁺_into_these_in_ωB97M-V_eV": 2.79}, {"dissociative ionisation": "e⁻ + RuF(OH) → RuF + OH⁺ + 2 e⁻", "eV": {"ωB97M-V": 16.91, "PBE0-D3(BJ)": 17.03, "r²SCAN-D4": 17.27, "B2GP-PLYP-D3(BJ)": 17.05, "CCSD(T)": 17.19}, "agreement": "They agree on its sign, and span 0.36 eV (2% of ωB97M-V's).", "of_which_eV": {"zero-point": -0.15, "spin–orbit": -0.16}, "dissociation_energy_of_RuF(OH)⁺_into_these_in_ωB97M-V_eV": 7.45}, {"dissociative attachment": "e⁻ + RuF(OH) → RuF⁻ + OH", "eV": {"ωB97M-V": 2.8, "PBE0-D3(BJ)": 2.82, "r²SCAN-D4": 2.82, "B2GP-PLYP-D3(BJ)": 2.79, "CCSD(T)": 2.7}, "agreement": "They agree on its sign, and span 0.12 eV (4% of ωB97M-V's).", "of_which_eV": {"zero-point": -0.11, "spin–orbit": -0.01}, "dissociation_energy_of_RuF(OH)⁻_into_these_in_ωB97M-V_eV": 4.58}, {"dissociative attachment": "e⁻ + RuF(OH) → RuF + OH⁻", "eV": {"ωB97M-V": 2.23, "PBE0-D3(BJ)": 2.49, "r²SCAN-D4": 2.66, "B2GP-PLYP-D3(BJ)": 2.38, "CCSD(T)": 2.48}, "agreement": "They agree on its sign, and span 0.43 eV (19% of ωB97M-V's).", "of_which_eV": {"zero-point": -0.1, "spin–orbit": -0.16}, "dissociation_energy_of_RuF(OH)⁻_into_these_in_ωB97M-V_eV": 4.0}, {"ion pair": "e⁻ + RuF(OH) → RuF⁺ + OH⁻ + e⁻", "eV": {"ωB97M-V": 10.54, "PBE0-D3(BJ)": 10.7, "r²SCAN-D4": 10.82, "B2GP-PLYP-D3(BJ)": 10.59, "CCSD(T)": 10.62}, "agreement": "They agree on its sign, and span 0.28 eV (3% of ωB97M-V's).", "of_which_eV": {"zero-point": -0.09, "spin–orbit": 0.0}}]}], "notes": ["In ωB97M-V the lowest dissociative ionisation here is e⁻ + RuF(OH) → RuF⁺ + OH + 2 e⁻, at 12.25 eV. It's the lowest in the other methods too.", "In ωB97M-V the lowest dissociative attachment here is e⁻ + RuF(OH) → Ru(OH) + F⁻, at 1.70 eV. It's the lowest in the other methods too."]}, "structures": [{"species": "RuF(OH)", "spin": "quintet", "⟨S²⟩_in_ωB97M-V": 6.01, "spins_relaxed": ["singlet", "triplet", "quintet"], "starts_relaxed": {"by the learned potential": 58, "by DFT": 15}, "in_ωB97X-D3(BJ)": {"parts": [{"part": "Ru", "count": 1, "Hirshfeld_charge_e": 0.61, "Hirshfeld_spin": 3.53}, {"part": "F", "count": 1, "distances_Å": {"Ru–F": 1.891}, "Hirshfeld_charge_e": -0.35, "Hirshfeld_spin": 0.19}, {"part": "OH", "count": 1, "distances_Å": {"Ru–O": 1.891}, "Hirshfeld_charge_e": -0.26, "Hirshfeld_spin": 0.28}], "angles_degrees": {"F–Ru–O": [180]}, "zero_point_energy_eV": 0.373, "harmonic_wavenumbers_cm⁻¹": "124 140 529 611 686 3929", "atoms_Å": "Ru 0.000 0.000 0.000; F -0.116 1.351 1.319; O 0.122 -1.350 -1.318; H 0.835 -1.524 -1.934"}}, {"species": "RuF(OH)⁺", "spin": "quartet", "⟨S²⟩_in_ωB97M-V": 3.76, "spins_relaxed": ["doublet", "quartet", "sextet"], "electronic_energies_of_other_low_spins_over_this_one_eV": {"doublet": {"ωB97M-V": 0.08, "PBE0-D3(BJ)": 0.27, "r²SCAN-D4": 0.38, "B2GP-PLYP-D3(BJ)": 0.3}, "sextet": {"ωB97M-V": 0.39, "PBE0-D3(BJ)": 0.22, "r²SCAN-D4": 0.2, "B2GP-PLYP-D3(BJ)": 0.24}}, "starts_relaxed": {"by the learned potential": 54, "by DFT": 15}, "in_ωB97X-D3(BJ)": {"parts": [{"part": "Ru", "count": 1, "Hirshfeld_charge_e": 1.09, "Hirshfeld_spin": 2.56}, {"part": "F", "count": 1, "distances_Å": {"Ru–F": 1.788}, "Hirshfeld_charge_e": -0.15, "Hirshfeld_spin": 0.2}, {"part": "OH", "count": 1, "distances_Å": {"Ru–O": 1.776}, "Hirshfeld_charge_e": 0.06, "Hirshfeld_spin": 0.24}], "angles_degrees": {"F–Ru–O": [125]}, "zero_point_energy_eV": 0.394, "harmonic_wavenumbers_cm⁻¹": "128 201 727 757 816 3720", "atoms_Å": "Ru 0.000 0.000 0.000; F 0.428 0.470 1.672; O 0.427 -1.544 -0.767; H 1.088 -2.212 -0.510"}}, {"species": "RuF(OH)⁻", "spin": "quartet", "⟨S²⟩_in_ωB97M-V": 3.78, "spins_relaxed": ["doublet", "quartet", "sextet"], "starts_relaxed": {"by the learned potential": 40, "by DFT": 11}, "in_ωB97X-D3(BJ)": {"parts": [{"part": "Ru", "count": 1, "Hirshfeld_charge_e": -0.12, "Hirshfeld_spin": 2.75}, {"part": "F", "count": 1, "distances_Å": {"Ru–F": 1.96}, "Hirshfeld_charge_e": -0.46, "Hirshfeld_spin": 0.12}, {"part": "OH", "count": 1, "distances_Å": {"Ru–O": 1.966}, "Hirshfeld_charge_e": -0.42, "Hirshfeld_spin": 0.14}], "angles_degrees": {"F–Ru–O": [179]}, "zero_point_energy_eV": 0.359, "harmonic_wavenumbers_cm⁻¹": "133 142 493 563 588 3876", "atoms_Å": "Ru 0.000 0.000 0.000; F -0.092 1.400 1.370; O 0.044 -1.417 -1.361; H 0.885 -1.429 -1.826"}}], "notes_on_the_results": {"doubts": ["The doublet of RuF(OH)⁺ lies too close to its quartet to be sure of its spin.", "In r²SCAN-D4, RuF(OH)⁻ slid away from the electronic state that it started in.", "The triplet of Ru(OH)⁻ lies too close to its quintet to be sure of its spin."]}, "run_times": ["search over shapes, conformers and spins, with the learned potential OrbMol-v2, 2 runs (3 to 4 atoms): 13 to 17 s each on 4 vCPUs (AMD EPYC).", "ωB97X-D3(BJ) relaxations of a neutral species, with its vibrations, and its single points in four functionals and with spin–orbit coupling, and its ions at that structure, its Hartree–Fock orbitals and its dipole in small fields, in PySCF, 5 runs (1 to 4 atoms): 14 to 721 s each on 4 vCPUs (AMD EPYC).", "CCSD(T) in a quadruple-zeta basis, in PySCF, 12 runs (2 to 4 atoms): 40 to 402 s each on 8 vCPUs (AMD EPYC, Intel Xeon).", "search over the ions' shapes, conformers and spins, with the learned potential OrbMol-v2, 2 runs (3 to 4 atoms): 16 to 28 s each on 4 vCPUs (AMD EPYC).", "ωB97X-D3(BJ) relaxations of a cation, with its vibrations, and its single points in four functionals and with spin–orbit coupling, in PySCF, 5 runs (1 to 4 atoms): 10 to 691 s each on 4 vCPUs (AMD EPYC).", "ωB97X-D3(BJ) relaxations of an anion, with its vibrations, and its single points in four functionals and with spin–orbit coupling, in PySCF, 5 runs (1 to 4 atoms): 13 to 382 s each on 4 vCPUs (AMD EPYC).", "CCSD(T) in a quadruple-zeta basis, in PySCF, 6 runs (1 to 2 atoms): 7 to 8 s each on 4 vCPUs (AMD EPYC)."]}